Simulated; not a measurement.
{"formula": "Si2ON2", "space_group": "Cmc2_1", "property": "relaxed structure and ground state", "method": {"name": "SCAN", "program": "VASP 6.6.1", "in_general": "The crystal is relaxed with density functional theory in VASP, a plane-wave PAW code, using SCAN, a meta-GGA functional, with spin. DFT starts from a learned potential's guess (PET-MAD or PET-OMat) where that lies near the starting structure, and from the starting structure too where the guess goes far. A few collinear magnetic orders are tried wherever a moment survives, and the relaxation keeps the starting symmetry unless such an order lowers it. All this is at 0 K, for perfectly ordered crystals, without zero-point energy, spin–orbit coupling, a Hubbard U or long-range dispersion forces. VASP gives the energies, forces and stresses, and our own optimiser moves the atoms and the cell, with the stress corrected for the finite cutoff."}, "structure": {"cell": {"a": 8.867, "b": 5.489, "c": 4.846}, "sites": [["Si", "8b", 0.1767, 0.1509, 0], ["O", "4a", 0, 0.2124, 0.0526], ["N", "8b", 0.2178, 0.1243, 0.655]], "relaxed_in": "SCAN", "starting_structure": "a measured one from the Crystallography Open Database", "before_relaxation": {"space_group": "Cmc2_1", "cell": {"a": 8.872, "b": 5.492, "c": 4.849}, "sites": [["Si", "8b", 0.1768, 0.1511, 0], ["O", "4a", 0, 0.2127, 0.0515], ["N", "8b", 0.219, 0.1229, 0.6548]]}}, "values": {"volume_Å3_per_atom": 11.79, "density_g_per_cm3": 2.82, "formation_energy_eV_per_atom": -1.845, "band_gap_eV": 5.62, "least_direct_gap_eV": 5.62, "magnetic_order": "none"}, "measured": ["Measured at an unlisted temperature: a = 8.872 Å, b = 5.492 Å and c = 4.849 Å (Sjöberg et al., Acta Crystallographica C, 1991; COD 2000185). The relaxed volume is 0.2% smaller. In the measured cell, the relaxed fractional coordinates put every atom within 0.02 Å of its measured place."], "notes_on_the_results": {"notes": ["Relaxed Si₂ON₂: space group Cmc2_1, 10 atoms in the primitive cell, 11.79 Å³ per atom, 2.82 g/cm³", "Neighbours: Si has 1 O at 1.62 Å and 3 N (2 at 1.72 and 1 at 1.73 Å) [SiON₃ tetrahedron]. O has 2 Si at 1.62 Å (150° apart). N has 3 Si (2 at 1.72 and 1 at 1.73 Å). The shortest Si–Si distance is 2.94 Å.", "Formation energy: −1.845 eV per atom, from Si (space group Fd-3m), O₂ molecules and N₂ molecules.", "Magnetism: no moments survive from a start with parallel spins.", "Band gap (SCAN): 5.62 eV, direct, at Γ."]}, "run_times": {"this_calculation": ["VASP, SCAN single point, 2 runs (10 atoms): 2.1 min (180 k-points) and 2.6 min (48 k-points, spin-polarised, light settings) on 4 vCPUs (AMD EPYC).", "The learned potential PET-OMat, finite-difference Hessian to precondition DFT's relaxation (10 atoms): 9 s on 4 vCPUs (AMD EPYC).", "VASP, SCAN relaxation (10 atoms, 48 k-points, 4 steps): 5.8 min on 4 vCPUs (AMD EPYC).", "VASP, SCAN single point with band energies (10 atoms, 96 k-points, bands at 104 k-points): 4.6 min on 4 vCPUs (AMD EPYC).", "Together these used 61 vCPU-minutes."]}}